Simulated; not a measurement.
{"formula": "Rb2NaGaI4", "space_group": "P2/m", "property": "electric field gradients and quadrupole couplings", "method": {"name": "r²SCAN+rVV10", "program": "dft", "known_error": "In our tests on 74 crystals, 83 quadrupole couplings of various elements lay typically 10% from the measured ones, and within 25% four times in five, though small ones can be far off."}, "notes": ["The gradients are for atoms at rest. Vzz is the tensor's principal value of largest size. A coupling is the size of eQVzz/h, for the isotope's tabulated quadrupole moment Q (Stone, IAEA, INDC(NDS)-0833, 2021). A site's number counts its element's sites in the structure's order.", "Spin–orbit coupling is left out, which can move the gradients at and beside I. In our tests it moved some heavy elements' by next to nothing, and Bi's in Bi₂Se₃ by over half.", "The remaining notes are on the crystal's structure and ground state.", "The gap of a halide in r²SCAN+rVV10 is typically 25 to 35% too narrow, by our tests."], "values": {"sites": {"Rb1": {"Vzz_1e21_V_per_m2": -1.88, "asymmetry": 0.01, "isotope": "87Rb", "quadrupole_coupling_size_MHz": 6.08, "highest_NQR_line_MHz": 3.04}, "Rb2": {"Vzz_1e21_V_per_m2": -1.68, "asymmetry": 0.1, "isotope": "87Rb", "quadrupole_coupling_size_MHz": 5.41, "highest_NQR_line_MHz": 2.71}, "Na": {"Vzz_1e21_V_per_m2": 0.152, "asymmetry": 0.04, "isotope": "23Na", "quadrupole_coupling_size_MHz": 0.383, "highest_NQR_line_MHz": 0.192}, "Ga": {"Vzz_1e21_V_per_m2": 0.46, "asymmetry": 0.14, "isotope": "69Ga", "quadrupole_coupling_size_MHz": 1.9, "highest_NQR_line_MHz": 0.952}, "I1": {"Vzz_1e21_V_per_m2": 3.24, "asymmetry": 0.26, "Vzz_axis": "towards a neighbouring Ga", "isotope": "127I", "quadrupole_coupling_size_MHz": 53.9, "highest_NQR_line_MHz": 15.9}, "I2": {"Vzz_1e21_V_per_m2": -3.24, "asymmetry": 0.19, "Vzz_axis": "towards a neighbouring Rb", "isotope": "127I", "quadrupole_coupling_size_MHz": 53.9, "highest_NQR_line_MHz": 16.0}}}, "structure": {"cell": {"a": 8.399, "b": 4.827, "c": 8.531, "beta": 108.97}, "sites": [["Rb", "1a", 0, 0, 0], ["Rb", "1e", 0.5, 0.5, 0], ["Na", "1f", 0, 0.5, 0.5], ["Ga", "1g", 0.5, 0, 0.5], ["I", "2m", 0.2351, 0, 0.7166], ["I", "2n", 0.2563, 0.5, 0.2815]], "relaxed_in": "r²SCAN+rVV10", "starting_structure": "a calculated one from the Alexandria database"}, "ground_state": {"method": "r²SCAN+rVV10", "program": "dft", "energy_above_hull_meV_per_atom": 74, "magnetic_order": "none"}, "notes_on_the_results": {"notes": ["By Löwdin's projections, I1's p orbital along the axis of Vzz holds 1.83 electrons, and the two across it 1.90 each on average; I2's p orbital along the axis of Vzz holds 1.90 electrons, and the two across it 1.82 each on average. These counts move charge from anions to cations, so they compare only between sites with like neighbours, and to about 0.03 electron. In our tests an imbalance of under 0.2 electron followed the gradient poorly."]}, "run_times": {"this_property": ["r²SCAN+rVV10 single point with electric field gradients (8 atoms, 120 k-points): 27 s on 4 vCPUs (Intel Xeon).", "r²SCAN+rVV10 single point (8 atoms, 120 k-points): 34 s on 4 vCPUs (Intel Xeon).", "Together these used 4.1 vCPU-minutes."]}}